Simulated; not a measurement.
{"formula": "Ca3Cu2", "space_group": "Cmc2_1", "property": "one free layer's structure and bands, and the energy to peel it off the crystal", "method": {"name": "r²SCAN+rVV10", "program": "dft", "known_error": "In our tests its exfoliation energies lay within the wide scatter of measurements for three crystals and 35% under the one measurement for a fourth, and of gapless layers only graphene has been compared, whose work function it put 0.3 eV too low."}, "notes": ["The layer's values leave out spin–orbit coupling.", "The layer was relaxed with about 14 Å of vacuum between its images, keeping its symmetry, and wasn't tested for distortions or unstable vibrations. Its cell is converged to about 0.3% by its stress, with any steps made between relaxations in fixed cells.", "The space group and the ground state are the bulk crystal's, as are the sizes of the errors in the later notes, though their warnings about the method hold for the layer too."], "caution": "Some of these results are doubtful; see the notes after them.", "structure": {"free_layer": {"layer_group_in_its_standard_setting": "pm2_1n", "cell": {"a": 4.188, "b": 5.838, "gamma": 90.0}, "columns": ["element", "x", "y", "height_Å"], "atoms": [["Ca", 0.5, 0.5026, -4.31], ["Ca", 0.0, 0.0026, -3.126], ["Ca", 0.5, 0.2624, -0.505], ["Ca", 0.0, 0.7624, 0.505], ["Ca", 0.5, 0.5026, 3.126], ["Ca", 0.0, 0.0026, 4.31], ["Cu", 0.0, 0.5213, -2.227], ["Cu", 0.5, 0.7302, -1.732], ["Cu", 0.0, 0.2302, 1.732], ["Cu", 0.5, 0.0213, 2.227]], "relaxed_in": "r²SCAN+rVV10"}, "bulk_crystal": {"cell": {"a": 4.149, "b": 22.192, "c": 5.934}, "sites": [["Ca", "4a", 0, 0.056, -0.0023], ["Ca", "4a", 0, 0.2258, 0.2389], ["Ca", "4a", 0, 0.3958, 0], ["Cu", "4a", 0, 0.1733, 0.766], ["Cu", "4a", 0, 0.3466, 0.4726]], "relaxed_in": "r²SCAN+rVV10", "starting_structure": "a guess, made by putting other elements into another crystal's structure, and relaxing or resizing it with learned potentials"}}, "values": {"exfoliation_energy_meV_per_Å2": 63.4, "exfoliation_energy_meV_per_atom": 156, "layer_band_gap_eV": 0.0, "layer_states_at_fermi_level_per_eV_per_atom": 0.5, "layer_work_function_eV": 2.96, "layer_magnetic_order": "none", "layer_thickness_between_outermost_nuclei_Å": 8.62, "layer_strain_when_freed_percent": {"least": -1.6, "greatest": 1.0}, "layer_spacing_in_the_crystal_Å": 11.1, "shortest_contact_between_layers_Å": 3.87}, "ground_state": {"method": "r²SCAN+rVV10", "program": "dft", "energy_above_hull_meV_per_atom": 0, "magnetic_order": "none"}, "notes_on_the_results": {"notes": ["The shortest contact between the crystal's layers is Ca–Ca, which may be partly a chemical bond, unlike those in the van der Waals crystals of our tests.", "The remaining notes are on the crystal's structure and ground state.", "Learned potentials relaxed some other structures of this formula and put them higher, and DFT didn't calculate them, so one may still be lower."]}, "run_times": {"this_property": ["r²SCAN+rVV10 single point, 10 runs (10 atoms): from 17 s (130 k-points, cell with vacuum) to 88 s (140 k-points, spin-polarised, cell with vacuum) on 16 vCPUs (AMD EPYC), summing to 8.2 min.", "r²SCAN+rVV10 relaxation in a fixed cell, 4 runs (10 atoms, 140 k-points, cell with vacuum): from 16 s (3 steps) to 34 s (5 steps) on 16 vCPUs (AMD EPYC), summing to 92 s.", "r²SCAN+rVV10 single point with band energies (10 atoms, 130 k-points, bands at 98 k-points, cell with vacuum): 42 s on 16 vCPUs (AMD EPYC).", "Together these used 2.8 vCPU-hours."]}}